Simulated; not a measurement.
{"material": "PbHf₀.₅Ge₀.₅O₃/KNbO₃ on KNbO₃(001)", "family": "junctions of perovskite oxides", "design": {"substrate": "KNbO3", "face": "001", "first": "PbHf0.5Ge0.5O3", "second": "KNbO3"}, "junction": "PbHf₀.₅Ge₀.₅O₃/KNbO₃ on KNbO₃(001)", "structure": "perovskite", "substrate": "KNbO₃", "face": "(001)", "method": {"program": "dft", "version": "0.2.0 for most permittivities and relaxations of superlattices", "settings": "PAW at 520 eV. Each layer is relaxed in r²SCAN as a strained bulk crystal. Its band edges are those of a dielectric-dependent hybrid, which is PBE0 with its share of exact exchange set once to the inverse of the layer's electronic permittivity in r²SCAN. r²SCAN adds the shifts from a finer k-mesh and from spin–orbit coupling. The potentials at the atoms of an r²SCAN superlattice line up the two layers, whose middles are held while the interfaces relax, and the barriers are the mean of its two interfaces'."}, "check_against_measurements": {"summary": "The barrier for holes was compared with five measured junctions (Schafranek et al., 2011; Treske et al., 2015; Baniecki et al., 2017; Kim et al., 2019; Hoffmann et al., 2026), which are too few for a verdict. Two of the five are photoemission values that their authors think 0.3 and 0.4 eV too small, and two more junctions were left out since laboratories disagree. Its mean error was 0.58 eV in a value, more than the measured values' mean size of 0.34 eV, and 0.43 eV in a change between two junctions, which beats predicting no change (0.73 eV) only through one of the five. Two barriers calculated as 1.1 eV were measured as 0.16 and 0.30 eV, and one calculated as −0.54 eV as 0.15 eV. HSE06, which hadn't been chosen beforehand, did better on the same five, with 0.37 eV in a value and 0.16 eV in a change. The barrier for electrons did worse than predicting no change, with a mean error of 1.2 eV on six junctions, whose values were derived from valence offsets and gaps, or from tunnelling fits that their authors call underestimates (Kim et al., 2017 and 2019; Cho et al., 2021). Alloys and the gaps are unchecked.", "properties": {"barrier for holes": {"bar": "missed, with too few cases, an error in a change of 0.43 eV, against a bar of 0.35 and 0.73 for predicting no change, and an error in a value of 0.58 eV, against a bar of 0.17", "least_change_taken_as_resolved": "0.75 eV"}}, "failed": {"barrier for electrons": "an error in a change of 0.83 eV, against a bar of 0.13 and 0.27 for predicting no change"}}, "warnings": "An alloy is one small ordered cell, the interfaces are undoped, and the atoms don't vibrate. Whether a layer could be grown, or would relax its strain, separate or take another structure, is untested. Each bulk layer keeps a centre of inversion, so a ferroelectric is calculated unpolarised. The superlattice's free planes can polarise. In five junctions with a titanate, barring their moves in the plane changed the r²SCAN line-up by up to 0.05 eV. Relaxed in the DFT code's r²SCAN, eleven alloys' lattice constants lay from 0.1% below to 0.8% above the interpolated ones, so an alloy's strains can be out by that much. Two B cations in equal amounts are in rock-salt order, whose gap may be far from a random alloy's. The layers share an AO plane at one interface and a BO₂ plane at the other, and the barriers are the mean of the two. Those planes leave no charge even where the cations' valences differ, so any electron gas is left out.", "definitions": "The barrier for electrons is the second layer's conduction edge less the first's, and that for holes is the first's valence edge less the second's. Of the four methods, the last is the result, and the only one that the check against measurements speaks of. The substrate only sets the lattice in the plane. Strain is positive under tension, against a lattice that in an alloy is interpolated linearly between calculated ones.", "barriers_from_the_first_layer_into_the_second_eV": {"r²SCAN": {"electrons": -1.596, "holes": 0.508}, "HSE06": {"electrons": -1.511, "holes": 0.734}, "dielectric-dependent hybrid": {"electrons": -1.48, "holes": 0.685}, "that hybrid with spin–orbit coupling": {"electrons": -1.117, "holes": 0.667}}, "calculated_alignment": "staggered (type II)", "layers": [{"material": "PbHf₀.₅Ge₀.₅O₃", "is_an_ordered_model_of_an_alloy": true, "strains_along_the_cell_vectors_in_the_plane_percent": [0.53, 0.53], "principal_strains_in_the_plane_percent": [0.53, 0.53], "strain_along_the_growth_percent": -0.68, "mean_bonds_A": {"Hf–O": 2.079, "Ge–O": 1.91}, "mean_B_O_B_angles_degrees": {"in the plane": 173.3, "across the plane": 171.2}, "electronic_permittivity_r2scan": 5.84, "share_of_exact_exchange": 0.171, "orbitals_of_the_edges_r2scan": {"valence": {"O 2p": 0.751, "Pb 6s": 0.243}, "conduction": {"O 2s": 0.16, "O 2p": 0.037, "Hf 5d": 0.019, "Pb 6p": 0.776}}, "gap_eV": {"r²SCAN": 3.035, "HSE06": 3.606, "dielectric-dependent hybrid": 3.729, "that hybrid with spin–orbit coupling": 3.339}, "structure_before_relaxing_A": {"symbols": ["O", "O", "O", "O", "O", "O", "O", "O", "O", "O", "O", "O", "Hf", "Ge", "Ge", "Hf", "Pb", "Pb", "Pb", "Pb"], "cell": [[5.652, 0.0, 0.0], [0.0, 5.652, 0.0], [0.0, 0.0, 7.925651]], "positions": [[1.2717, 1.5543, -0.198134], [4.0977, 1.2717, 0.198134], [1.5543, 4.3803, -0.198134], [4.3803, 4.0977, 0.198134], [0.28261, 0.0, 1.981413], [2.54339, 2.826, 1.981413], [1.2717, 1.5543, 4.16096], [4.0977, 1.2717, 3.764692], [1.5543, 4.3803, 4.16096], [4.3803, 4.0977, 3.764692], [-0.28261, 0.0, 5.944239], [3.10861, 2.826, 5.944239], [0.0, 0.0, 0.0], [2.826, 2.826, 0.0], [0.0, 0.0, 3.962826], [2.826, 2.826, 3.962826], [2.826, 0.0, 1.981413], [0.0, 2.826, 1.981413], [2.826, 0.0, 5.944239], [0.0, 2.826, 5.944239]]}, "structure_after_relaxing_A": {"symbols": ["O", "O", "O", "O", "O", "O", "O", "O", "O", "O", "O", "O", "Hf", "Ge", "Ge", "Hf", "Pb", "Pb", "Pb", "Pb"], "cell": [[5.652, 0.0, 0.0], [0.0, 5.652, 0.0], [-0.014126, 0.0, 7.896587]], "positions": [[1.455475, 1.474278, 7.780467], [4.173375, 1.465285, 0.115688], [1.464499, 4.186715, 7.780899], [4.182399, 4.177722, 0.11612], [0.148297, -0.00024, 2.062632], [2.67064, 2.82576, 1.885661], [1.340312, 1.360715, 4.063982], [4.288538, 1.351722, 3.832174], [1.349336, 4.300278, 4.064413], [4.297562, 4.291285, 3.832605], [5.489577, 0.00024, 5.833955], [2.967234, 2.82624, 6.010926], [0.0, 0.0, 0.0], [2.826, 2.826, -0.0], [-0.007063, 0.0, 3.948294], [2.818937, 2.826, 3.948294], [2.838462, -0.000198, 1.969519], [-0.019525, 2.825802, 1.978775], [2.799412, 0.000198, 5.927069], [0.005399, 2.826198, 5.917812]]}}, {"material": "KNbO₃", "is_an_ordered_model_of_an_alloy": false, "strains_along_the_cell_vectors_in_the_plane_percent": [0.0, 0.0], "principal_strains_in_the_plane_percent": [0.0, 0.0], "strain_along_the_growth_percent": 0.0, "mean_bonds_A": {"Nb–O": 1.998}, "mean_B_O_B_angles_degrees": {"in the plane": 180.0, "across the plane": 180.0}, "electronic_permittivity_r2scan": 5.73, "share_of_exact_exchange": 0.174, "orbitals_of_the_edges_r2scan": {"valence": {"O 2p": 1.0}, "conduction": {"Nb 4d": 1.0}}, "gap_eV": {"r²SCAN": 1.947, "HSE06": 2.828, "dielectric-dependent hybrid": 2.934, "that hybrid with spin–orbit coupling": 2.889}, "structure_before_relaxing_A": {"symbols": ["O", "O", "O", "O", "O", "O", "O", "O", "O", "O", "O", "O", "Nb", "Nb", "Nb", "Nb", "K", "K", "K", "K"], "cell": [[5.652, 0.0, 0.0], [0.0, 5.652, 0.0], [0.0, 0.0, 7.992]], "positions": [[1.2717, 1.5543, -0.199828], [4.0977, 1.2717, 0.199828], [1.5543, 4.3803, -0.199828], [4.3803, 4.0977, 0.199828], [0.28256, 0.0, 1.998], [2.54344, 2.826, 1.998], [1.2717, 1.5543, 4.195828], [4.0977, 1.2717, 3.796172], [1.5543, 4.3803, 4.195828], [4.3803, 4.0977, 3.796172], [-0.28256, 0.0, 5.994], [3.10856, 2.826, 5.994], [0.0, 0.0, 0.0], [2.826, 2.826, 0.0], [0.0, 0.0, 3.996], [2.826, 2.826, 3.996], [2.826, 0.0, 1.998], [0.0, 2.826, 1.998], [2.826, 0.0, 5.994], [0.0, 2.826, 5.994]]}, "structure_after_relaxing_A": {"symbols": ["O", "O", "O", "O", "O", "O", "O", "O", "O", "O", "O", "O", "Nb", "Nb", "Nb", "Nb", "K", "K", "K", "K"], "cell": [[5.652, 0.0, 0.0], [0.0, 5.652, 0.0], [0.0, 0.0, 7.992261]], "positions": [[1.413109, 1.412932, 7.992041], [4.239109, 1.413068, 0.00022], [1.412891, 4.238932, 7.992041], [4.238891, 4.239068, 0.00022], [-0.000508, -0.000347, 1.998065], [2.826508, 2.825653, 1.998065], [1.413109, 1.412932, 3.99635], [4.239109, 1.413068, 3.99591], [1.412891, 4.238932, 3.99635], [4.238891, 4.239068, 3.99591], [5.652508, 0.000347, 5.994196], [2.825492, 2.826347, 5.994196], [0.0, -0.0, 0.0], [2.826, 2.826, 0.0], [0.0, -0.0, 3.99613], [2.826, 2.826, 3.99613], [2.825328, -0.000307, 1.998065], [0.000672, 2.825693, 1.998065], [2.826672, 0.000307, 5.994196], [-0.000672, 2.826307, 5.994196]]}}], "superlattice": {"thicknesses_A": {"KNbO₃": 22.0, "PbHf₀.₅Ge₀.₅O₃": 25.7}, "atoms_held": [1, 3, 6, 8, 11, 14, 17, 20, 23, 26, 29, 31, 34, 36, 39, 42, 45, 48, 51, 53, 56, 59, 63, 66, 70, 73, 76, 79, 82, 85, 89, 92, 95, 98, 102, 105, 108, 111, 115, 118], "structure_before_relaxing_A": {"symbols": ["O", "O", "O", "O", "O", "O", "O", "O", "O", "O", "O", "O", "O", "O", "O", "O", "O", "O", "O", "O", "O", "O", "O", "O", "O", "O", "O", "O", "O", "O", "O", "O", "O", "Nb", "Nb", "Nb", "Nb", "Nb", "Nb", "Nb", "Nb", "Nb", "Nb", "Nb", "K", "K", "K", "K", "K", "K", "K", "K", "K", "K", "K", "O", "O", "O", "O", "O", "O", "O", "O", "O", "O", "O", "O", "O", "O", "O", "O", "O", "O", "O", "O", "O", "O", "O", "O", "O", "O", "O", "O", "O", "O", "O", "O", "O", "O", "O", "O", "O", "O", "O", "Hf", "Hf", "Hf", "Ge", "Ge", "Ge", "Ge", "Ge", "Ge", "Ge", "Hf", "Hf", "Hf", "Pb", "Pb", "Pb", "Pb", "Pb", "Pb", "Pb", "Pb", "Pb", "Pb", "Pb", "Pb", "Pb"], "cell": [[5.652, 0.0, 0.0], [0.0, 5.652, 0.0], [-0.04591, 0.0, 47.642626]], "positions": [[1.3672, 1.412932, 47.642406], [1.413109, 1.412932, 7.992041], [1.413109, 1.412932, 15.984302], [4.239109, 1.413068, 7.992481], [4.239109, 1.413068, 15.984742], [1.366982, 4.238932, 47.642406], [1.412891, 4.238932, 7.992041], [1.412891, 4.238932, 15.984302], [4.238891, 4.239068, 7.992481], [4.238891, 4.239068, 15.984742], [-0.000508, 5.651653, 1.998065], [-0.000508, 5.651653, 9.990326], [-0.000508, 5.651653, 17.982587], [2.826508, 2.825653, 1.998065], [2.826508, 2.825653, 9.990326], [2.826508, 2.825653, 17.982587], [1.413109, 1.412932, 3.99635], [1.413109, 1.412932, 11.988611], [1.413109, 1.412932, 19.980872], [4.239109, 1.413068, 3.99591], [4.239109, 1.413068, 11.988171], [4.239109, 1.413068, 19.980432], [1.412891, 4.238932, 3.99635], [1.412891, 4.238932, 11.988611], [1.412891, 4.238932, 19.980872], [4.238891, 4.239068, 3.99591], [4.238891, 4.239068, 11.988171], [4.238891, 4.239068, 19.980432], [0.000508, 0.000347, 5.994196], [0.000508, 0.000347, 13.986457], [2.825492, 2.826347, 5.994196], [2.825492, 2.826347, 13.986457], [2.825492, 2.826347, 21.978718], [-0.0, -0.0, 0.0], [-0.0, -0.0, 7.992261], [-0.0, -0.0, 15.984522], [2.826, 2.826, 7.992261], [2.826, 2.826, 15.984522], [-0.0, -0.0, 3.99613], [-0.0, -0.0, 11.988391], [-0.0, -0.0, 19.980652], [2.826, 2.826, 3.99613], [2.826, 2.826, 11.988391], [2.826, 2.826, 19.980652], [2.825328, 5.651693, 1.998065], [2.825328, 5.651693, 9.990326], [2.825328, 5.651693, 17.982587], [0.000672, 2.825693, 1.998065], [0.000672, 2.825693, 9.990326], [0.000672, 2.825693, 17.982587], [2.826672, 0.000307, 5.994196], [2.826672, 0.000307, 13.986457], [-0.000672, 2.826307, 5.994196], [-0.000672, 2.826307, 13.986457], [-0.000672, 2.826307, 21.978718], [1.46607, 1.474278, 23.836744], [1.451944, 1.474278, 31.733331], [1.437818, 1.474278, 39.629918], [4.169844, 1.465285, 24.068552], [4.155717, 1.465285, 31.965139], [4.141591, 1.465285, 39.861726], [4.173375, 1.465285, 0.115688], [1.475094, 4.186715, 23.837176], [1.460968, 4.186715, 31.733763], [1.446842, 4.186715, 39.63035], [4.178868, 4.177722, 24.068984], [4.164742, 4.177722, 31.965571], [4.150616, 4.177722, 39.862158], [4.182399, 4.177722, 0.11612], [0.144765, 5.65176, 26.015496], [0.130639, 5.65176, 33.912083], [0.116513, 5.65176, 41.80867], [2.667109, 2.82576, 25.838525], [2.652983, 2.82576, 33.735112], [2.638857, 2.82576, 41.631699], [1.336781, 1.360715, 28.016846], [1.322655, 1.360715, 35.913433], [1.308528, 1.360715, 43.81002], [4.285007, 1.351722, 27.785038], [4.270881, 1.351722, 35.681625], [4.256754, 1.351722, 43.578212], [1.345805, 4.300278, 28.017277], [1.331679, 4.300278, 35.913864], [1.317553, 4.300278, 43.810451], [4.294031, 4.291285, 27.785469], [4.279904, 4.291285, 35.682056], [4.265778, 4.291285, 43.578643], [5.500172, 0.00024, 21.890232], [5.486046, 0.00024, 29.786819], [5.471919, 0.00024, 37.683406], [5.457794, 0.00024, 45.579993], [2.963702, 2.82624, 29.96379], [2.949576, 2.82624, 37.860377], [2.93545, 2.82624, 45.756964], [-0.003532, -0.0, 23.952864], [-0.017658, -0.0, 31.849451], [-0.031784, -0.0, 39.746038], [2.822469, 2.826, 23.952864], [2.808342, 2.826, 31.849451], [2.794217, 2.826, 39.746038], [2.826, 2.826, -0.0], [-0.010595, -0.0, 27.901158], [-0.024721, -0.0, 35.797745], [-0.038847, -0.0, 43.694332], [2.815406, 2.826, 27.901158], [2.801279, 2.826, 35.797745], [2.787153, 2.826, 43.694332], [2.83493, 5.651802, 25.922383], [2.820804, 5.651802, 33.81897], [2.806678, 5.651802, 41.715557], [-0.023057, 2.825802, 25.931639], [5.614818, 2.825802, 33.828226], [5.600692, 2.825802, 41.724813], [2.810006, 0.000198, 21.983346], [2.79588, 0.000198, 29.879933], [2.781755, 0.000198, 37.77652], [2.767629, 0.000198, 45.673107], [0.001867, 2.826198, 29.870676], [-0.012259, 2.826198, 37.767263], [-0.026385, 2.826198, 45.66385]]}, "structure_after_relaxing_A": {"symbols": ["O", "O", "O", "O", "O", "O", "O", "O", "O", "O", "O", "O", "O", "O", "O", "O", "O", "O", "O", "O", "O", "O", "O", "O", "O", "O", "O", "O", "O", "O", "O", "O", "O", "Nb", "Nb", "Nb", "Nb", "Nb", "Nb", "Nb", "Nb", "Nb", "Nb", "Nb", "K", "K", "K", "K", "K", "K", "K", "K", "K", "K", "K", "O", "O", "O", "O", "O", "O", "O", "O", "O", "O", "O", "O", "O", "O", "O", "O", "O", "O", "O", "O", "O", "O", "O", "O", "O", "O", "O", "O", "O", "O", "O", "O", "O", "O", "O", "O", "O", "O", "O", "Hf", "Hf", "Hf", "Ge", "Ge", "Ge", "Ge", "Ge", "Ge", "Ge", "Hf", "Hf", "Hf", "Pb", "Pb", "Pb", "Pb", "Pb", "Pb", "Pb", "Pb", "Pb", "Pb", "Pb", "Pb", "Pb"], "cell": [[5.652, 0.0, 0.0], [0.0, 5.652, 0.0], [-0.04591, 0.0, 47.642626]], "positions": [[1.396644, 1.431804, 47.590781], [1.413109, 1.412932, 7.992041], [1.450649, 1.409072, 15.983491], [4.239109, 1.413068, 7.992481], [4.279172, 1.412515, 15.983901], [1.396365, 4.217575, 47.58972], [1.412891, 4.238932, 7.992041], [1.449789, 4.240594, 15.983195], [4.238891, 4.239068, 7.992481], [4.279523, 4.238075, 15.984235], [-0.001255, 5.65173, 1.986778], [-0.000508, 5.651653, 9.990326], [0.005783, 5.651815, 17.975043], [2.805109, 2.825833, 1.945419], [2.826508, 2.825653, 9.990326], [2.823793, 2.826252, 17.982685], [1.366002, 1.410444, 3.984209], [1.413109, 1.412932, 11.988611], [1.383492, 1.416947, 19.987069], [4.196333, 1.411379, 3.97103], [4.239109, 1.413068, 11.988171], [4.192297, 1.403169, 19.961051], [1.365975, 4.241603, 3.984439], [1.412891, 4.238932, 11.988611], [1.385863, 4.237879, 19.986052], [4.196334, 4.240734, 3.970646], [4.238891, 4.239068, 11.988171], [4.200027, 4.242635, 19.957926], [-0.018795, 4e-06, 5.987925], [0.000508, 0.000347, 13.986457], [2.819555, 2.825991, 5.974632], [2.825492, 2.826347, 13.986457], [2.86289, 2.823812, 21.986665], [-0.073053, 0.002388, 0.051169], [0.0, 0.0, 7.992261], [-0.111342, 0.003295, 15.96957], [2.826, 2.826, 7.992261], [2.712408, 2.829307, 16.003376], [0.110123, 0.000237, 4.015212], [0.0, 0.0, 11.988391], [0.125378, 0.000604, 19.94819], [2.937501, 2.826224, 3.935369], [2.826, 2.826, 11.988391], [2.942508, 2.828093, 20.015306], [2.819309, 5.65225, 1.967977], [2.825328, 5.651693, 9.990326], [2.832936, 5.6548, 17.973599], [0.027768, 2.826827, 1.96765], [0.000672, 2.825693, 9.990326], [-0.004448, 2.827296, 17.975715], [2.851345, 0.000148, 5.992147], [2.826672, 0.000307, 13.986457], [0.020543, 2.826094, 5.992789], [-0.000672, 2.826307, 13.986457], [0.044189, 2.828594, 22.004351], [1.515821, 1.449164, 23.913398], [1.451944, 1.474278, 31.733331], [1.436727, 1.477571, 39.660904], [4.163968, 1.448086, 23.978741], [4.155717, 1.465285, 31.965139], [4.138751, 1.465034, 39.861788], [4.231361, 1.428943, 0.021961], [1.514315, 4.202172, 23.917984], [1.460968, 4.186715, 31.733763], [1.4388, 4.177323, 39.660929], [4.167079, 4.201064, 23.986082], [4.164742, 4.177722, 31.965571], [4.140929, 4.185653, 39.861675], [4.231413, 4.222102, 0.0208], [0.078945, 5.653025, 26.025661], [0.130639, 5.65176, 33.912083], [0.051223, 5.652206, 41.831167], [2.808906, 2.82281, 25.841045], [2.652983, 2.82576, 33.735112], [2.657526, 2.824622, 41.669054], [1.34824, 1.352483, 27.987059], [1.322655, 1.360715, 35.913433], [1.313953, 1.35542, 43.805228], [4.30424, 1.369121, 27.824569], [4.270881, 1.351722, 35.681625], [4.265745, 1.352187, 43.668399], [1.35236, 4.306227, 27.986], [1.331679, 4.300278, 35.913864], [1.310323, 4.293438, 43.805109], [4.306968, 4.282124, 27.822437], [4.279904, 4.291285, 35.682056], [4.26485, 4.301491, 43.669796], [5.539038, -0.000459, 21.907182], [5.527846, 0.002537, 29.790994], [5.471919, 0.00024, 37.683406], [5.58231, -0.001282, 45.663984], [2.968529, 2.828451, 29.966204], [2.949576, 2.82624, 37.860377], [2.847658, 2.823093, 45.824638], [0.05691, -0.000839, 23.975561], [-0.017658, 0.0, 31.849451], [-0.027801, -0.000358, 39.760237], [2.821281, 2.827966, 23.942959], [2.808342, 2.826, 31.849451], [2.805862, 2.826481, 39.763468], [2.79116, 2.828323, 0.061462], [-0.01721, 0.000668, 27.910076], [-0.024721, 0.0, 35.797745], [-0.034742, 0.000807, 43.728055], [2.793495, 2.825386, 27.903979], [2.801279, 2.826, 35.797745], [2.800695, 2.828118, 43.742108], [2.838318, 5.65487, 25.921916], [2.820804, 5.651802, 33.81897], [2.861605, 5.657553, 41.754137], [-0.117719, 2.832079, 25.946454], [5.614818, 2.825802, 33.828226], [5.66754, 2.826758, 41.763265], [2.967777, 0.017463, 22.156356], [2.756754, -0.005238, 29.891591], [2.781755, 0.000198, 37.77652], [2.654183, 0.006233, 45.758205], [-0.055515, 2.82042, 29.87099], [-0.012259, 2.826198, 37.767263], [-0.033464, 2.832826, 45.748538]]}}, "run_times": ["r²SCAN relaxation of a strained layer in the DFT code, 4 runs (20 atoms): 16 to 70 s each on 16 vCPUs (AMD EPYC, Intel Xeon).", "r²SCAN bands and permittivity of a strained layer in the DFT code, 2 runs (20 atoms): 78 to 313 s each on 16 vCPUs (Intel Xeon).", "r²SCAN, HSE06, dielectric-dependent hybrid and spin–orbit levels of a strained layer in the DFT code, 2 runs (20 atoms): 92 to 197 s each on 16 vCPUs (AMD EPYC, Intel Xeon).", "r²SCAN relaxation of the superlattice (120 atoms): 776 s on 16 vCPUs (Intel Xeon)."]}